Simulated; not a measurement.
{"formula": "YCoIn5", "space_group": "P4/mmm", "property": "relaxed structure and formation energy", "method": {"name": "r²SCAN", "program": "dft", "known_error": "On alloys and other crystals with few anions or none in our tests, it missed measured formation enthalpies by 0.05 eV per atom and volumes by 1.5% on average."}, "notes": ["A learned potential took the relaxation's first steps, and DFT finished it. No distortion of lower symmetry was looked for, except any that an order of spins or orbitals brings, so the crystal may be unstable against one.", "The hull is built from a list of measured and predicted phases of these elements, in the same method. Most of those were relaxed by a learned potential and then loosely by DFT, which in a few left the potential's cell as it was.", "In our tests the cohesive energies of 22 transition metals missed by 0.4 eV per atom on average, and a compound carries its elements' errors in proportion.", "The states at the Fermi level are averaged over about 0.1 eV.", "A label such as In1 counts that element's sites, in the structure's order.", "Our list of phases has no other structure of this formula, so none was compared.", "r²SCAN puts the magnetic metals Cr, Fe and Co too low in energy beside many of their compounds, so one that has been made can seem unstable, most of all where that element is among its competing phases. In our tests, the formation energies of CoSb, Co₂P, Zr₂Co, HfCo₂, FeGe, FeSi and Cr₃Si lay about 0.1 to 0.2 eV per atom above measured ones, but those of Pt's alloys with Cr or Fe (CrPt₃, FePt, FePt₃ and Fe₃Pt) lay about as far below."], "values": {"formation_energy_eV_per_atom": -0.306, "energy_above_hull_meV_per_atom": 1, "cohesive_energy_eV_per_atom": 3.28, "band_gap_eV": 0.0, "states_at_fermi_level_per_eV_per_atom": 0.32, "unenhanced_sommerfeld_coefficient_mJ_per_K2_per_mol_of_atoms": 0.74, "density_g_per_cm3": 7.79, "volume_Å3_per_atom": 21.99, "magnetic_order": "none", "dimensions_of_bonding": 3, "is_polar": false, "nearest_neighbours_Å": {"Co–In": 2.69, "Y–In": 3.21}, "neighbours": {"Y": "12 In (4 at 3.21 and 8 at 3.23 Å) [cuboctahedron]", "Co": "8 In at 2.69 Å [cube]", "In1": "4 Y at 3.21 Å and 8 In at 3.23 Å [cuboctahedron]", "In2": "2 Co at 2.69 Å, 7 In (1 at 2.86, 4 at 3.21 and 2 at 3.23 Å) and 2 Y at 3.23 Å"}, "shortest_distances_of_other_pairs_Å": {"Y–Co": 3.73}, "lowest_mixture_of_other_formulas": [{"formula": "Y2CoIn8", "space_group": "P4/mmm", "share_of_atoms": 0.786, "formation_energy_eV_per_atom": -0.388, "structure_is_from": "the Materials Project"}, {"formula": "CoIn3", "space_group": "P4_2/mnm", "share_of_atoms": 0.191, "formation_energy_eV_per_atom": -0.011, "structure_is_from": "the Materials Project"}, {"formula": "Co", "share_of_atoms": 0.024}], "energy_above_that_mixture_meV_per_atom": 1}, "structure": {"cell": {"a": 4.545, "c": 7.454}, "sites": [["Y", "1a", 0, 0, 0], ["Co", "1b", 0, 0, 0.5], ["In", "1c", 0.5, 0.5, 0], ["In", "4i", 0, 0.5, 0.3078]], "relaxed_in": "r²SCAN", "before_relaxation": {"source": "a calculated one from the Materials Project", "space_group": "P4/mmm", "cell": {"a": 4.518, "c": 7.405}, "sites": [["Y", "1a", 0, 0, 0], ["Co", "1b", 0, 0, 0.5], ["In", "1c", 0.5, 0.5, 0], ["In", "4i", 0, 0.5, 0.3067]]}}, "notes_on_the_results": {"notes": ["The formation energy is relative to hcp Y (ferromagnetic in r²SCAN, unlike the real metal; the moments lower it by about 40 meV per atom), ferromagnetic fcc Co (lower in r²SCAN than its usual form) and tetragonal In.", "The relaxed crystal is itself among the listed phases, one from the Materials Project, and the Materials Project or the COD lists a sample in its space group.", "No lower state came from starting with parallel or opposed spins."]}, "run_times": {"relaxation_and_ground_state": ["r²SCAN single point, 10 runs: from 8 s (7 atoms, 192 k-points, light settings) to 2.5 min (14 atoms, 128 k-points, spin-polarised, light settings) on 4 vCPUs, summing to 11 min.", "r²SCAN relaxation (7 atoms, 256 k-points, 6 steps): 83 s on 4 vCPUs (Intel Xeon).", "r²SCAN single point with band energies (7 atoms, 294 k-points, bands at 157 k-points): 33 s on 4 vCPUs (Intel Xeon).", "Together these used 51 vCPU-minutes."]}}